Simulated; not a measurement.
{"formula": "SnGeTe2", "space_group": "R3m", "property": "point defect", "of": {"defect": "Ge vacancy"}, "method": {"name": "HSE06 supercell at one k-point, with the atoms held where r²SCAN+rVV10 left them after a search in PBEsol, and corrected for its size", "program": "VASP 6.6.1, with our DFT code for the band gap and the permittivities, and pydefect 0.10.1 for the correction", "known_error": "This sort of defect wasn't checked systematically, but donors' levels deeper than 0.1 eV were 0.3 eV from measured ones on average, and anion vacancies' 0.5 eV."}, "notes": ["Charges from +2 to −2 were calculated, in a supercell of 48 atoms whose images lie 12.0 Å apart. There, at one mean-value k-point, away from Γ, VASP relaxed 27 defect structures with PBEsol, and then, with r²SCAN+rVV10, the best at each charge that the defect held. A relaxation stops, often at its first step in the second functional, once it is predicted to gain under 4 meV more in the first or 8 meV in the second, and that gain is counted. One that runs out of steps may have up to 50 meV left. The size correction (after Kumagai and Oba) uses a static permittivity of 23 to 30 by axis.", "At a charge of 0 or above, the vacancy's holes can bond the anions around it in many ways. So further starting structures brought those anions together, or moved one towards the empty site. The most promising new structures, if any, were also relaxed in r²SCAN+rVV10, and count where it finds them clearly lower. A still lower one isn't ruled out.", "A shallow level's depth isn't the hybrid's own, since the model takes its mass and permittivity from the study in r²SCAN.", "The remaining notes are on the crystal's structure and ground state.", "With spin–orbit coupling a gap in r²SCAN+rVV10 is usually too narrow, so it needn't be nearer the real one than the gap without."], "caution": "Some of these results are doubtful; see the notes after them.", "structure": {"cell": {"a": 4.184, "c": 24.708}, "sites": [["Sn", "3a", 0, 0, 0], ["Ge", "3a", 0, 0, 0.1752], ["Te", "3a", 0, 0, 0.5974], ["Te", "3a", 0, 0, 0.7841]], "relaxed_in": "r²SCAN+rVV10", "starting_structure": "a calculated one from the Alexandria database"}, "values": {"host_band_gap_eV": 0.28, "stable_charges": [0, -1, -2], "transition_levels": [{"charges": "0/-1", "above_valence_band_eV": 0.0, "below_conduction_band_eV": 0.28, "kind": "shallow acceptor"}, {"charges": "-1/-2", "above_valence_band_eV": 0.03, "below_conduction_band_eV": 0.25, "kind": "shallow acceptor"}]}, "ground_state": {"method": "r²SCAN+rVV10", "program": "our DFT code", "energy_above_hull_meV_per_atom": 63, "magnetic_order": "none"}, "notes_on_the_results": {"notes": ["VASP then ran HSE06 on two of the defect's structures and on the perfect cell, with the atoms held. Those are the states that were stable in r²SCAN or might become so, and the hybrid hasn't tested any other charge. The valence-band top is the perfect cell's highest level, moved by r²SCAN's step from its k-point to the true top, and the gap of 0.3 eV is HSE06's by our DFT code. Spin–orbit coupling is left out, and may narrow that gap by up to a few tenths of an eV.", "As the Fermi level rises through the gap, the defect's charge goes from 0 to −1, then −2. (0/−1) is shallow: no deeper state of its hole was found, and a hydrogen-like model with a calculated band mass of 0.4 free-electron masses binds it by under 0.01 eV. (−1/−2) is shallow: no deeper state of its hole was found, and a hydrogen-like model with a calculated band mass of 0.4 free-electron masses binds it by roughly 0.029 eV. No positive state was found to be stable in the gap.", "Counting from the valence-band top, the study from r²SCAN+rVV10's energies, in the same gap, has (0/−1) shallow, under 0.01 eV from the valence-band top by a hydrogen-like model; (−1/−2) shallow, about 0.029 eV from the valence-band top by a hydrogen-like model.", "At a charge of −2, its 6 nearest Te (at first 2.81 to 3.26 Å away) move by up to 0.5 Å outwards and 0.1 Å inwards.", "In HSE06 some of the charge is in a band at a charge of −1, so that state is left out.", "These further numbers aren't settled. A state at a charge of −1 isn't counted, since some of the charge is in a band. If it is counted, then by HSE06's own states, at −1 and −2, (−1/−2) lies 0.05 eV inside the valence band. The energy of so spread a hole depends on the cell. At its one k-point, the perfect crystal's highest filled level lies 0.26 eV below the valence-band top, and the hole gains up to 0.09 eV by exchange with itself.", "The remaining notes are on the crystal's structure and ground state.", "Another structure of this formula, one from Alexandria in space group R-3m, lies 27 meV per atom below the crystal.", "In r²SCAN+rVV10, a gap as narrow as this crystal's is often half the real one, or less."]}, "run_times": {"this_property": ["Our DFT code, r²SCAN single point, 2 runs (4 atoms): 3 s (100 k-points) and 6 s (392 k-points) on 4 vCPUs (AMD EPYC).", "Our DFT code, r²SCAN single point with band energies, 6 runs (4 atoms): from 4 s (242 k-points, bands at 9 k-points) to 9 s (242 k-points, bands at 151 k-points) on 4 vCPUs (AMD EPYC), summing to 40 s.", "Our DFT code, HSE06 single point with band energies (4 atoms, 196 k-points, bands at 7 k-points): 1.7 min on 16 vCPUs (AMD EPYC).", "Our DFT code, r²SCAN DFPT Γ-point phonons, permittivity and Born charges with their ground state (4 atoms, 242 k-points, 1,024-point k-mesh for the density and further k-points of its own for the field's response): 35 s on 16 vCPUs (AMD EPYC).", "pydefect, finite-size charge corrections, 20 runs: 2 to 3 s each on 4 vCPUs, summing to 46 s.", "Its runs, timed or not, include those on the perfect crystal, and the semilocal search for the defect's structures."]}}